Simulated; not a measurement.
{"property": "capture of carriers at a defect's level", "host": "diamond", "formula": "C", "space_group": "Fd-3m", "defect": "B on a site of C next to a vacancy of C", "symbol": "B_C–v_C", "level": "(+1/0)", "series": ["Capture at the levels of B_C–v_C in diamond", "Capture at the (+1/0) level of B_C in diamond, alone and with a neighbouring defect", "Capture at the (+1/0) level of v_C in diamond, alone and with a neighbouring defect"], "method": "Every value is calculated by DFT, and not measured, in our plane-wave PAW DFT code. Each is under its method's name: the screened hybrid HSE06; DD-r²SCAN, which is r²SCAN with a share of 1/ε∞ = 0.173 of unscreened exact exchange; the middle-range hybrid HISS; or plain r²SCAN, whose gap is too narrow. The cell has 216 sites, on r²SCAN's lattice, with a shifted 2×2×2 k-mesh and smooth cutoffs centred on 390 eV (HSE06, DD-r²SCAN, HISS and r²SCAN). Each charge's start came from a search of many sites, shapes and spins in r²SCAN and HSE06, on an earlier build. HSE06 relaxed those starts. To find two states that a downhill path joins, one charge's structure is then given the other charge and relaxed. Each method relaxed both states at those spins, and followed each along the line through the minima, with closed shells kept unpolarised. Lower electronic states were searched for at both minima's structures, and not at the other points. The points take a looser SCF tolerance than the default, which moved a test's energy by under 0.2 meV. Where the carrier leaves its orbital on the defect, the difference of the two curves is extended as a straight line. Levels have Kumagai and Oba's correction (Phys. Rev. B 89, 195205), and count from that method's own band edges. Cross-sections follow Alkauskas, Yan and Van de Walle (Phys. Rev. B 90, 075202), on each method's anharmonic curves. All take HSE06's electron–phonon coupling with the bands within 26 meV of the edge, uncorrected for the cell's charge, and a point charge's Sommerfeld factor at HSE06's harmonic mean mass. That analysis is by our own code. There is no spin–orbit coupling, dispersion term, vibrational entropy or narrowing of the gap by vibrations.", "lab_check": {"result": "This kind missed most of the marks that were set before it was compared with measurements. Only its levels passed. The figures are HSE06's, mostly for Si, Ge and GaN, and no gate oxide or silicon nitride was checked.", "levels": "Passed in HSE06 and DD-r²SCAN, and missed in the other two. 55 of 57 were found, and missed by 0.13 eV on average (10% of the gap), and by up to 0.67. DD-r²SCAN's missed by 0.13, HISS's by 0.18 and r²SCAN's by 0.28. Differences within a host missed by 0.14 eV, which is 90% of their mean size, though those over 0.2 eV had the right sign in 93% of pairs. The only three in oxides (Ga₂O₃ and ZnO) were all about 0.4 eV too shallow (34 to 71% of their depth). HSE06's gaps of GaN and AlN are 8% too narrow, and the other hybrids' 5 to 16% too wide. Oxides' gaps may be further off.", "relaxation_energies": "Missed. 20 were too large by 0.17 eV on average (53% of the measured mean), as an offset and not a factor, and the other hybrids' were larger still. In GaN about 0.07 eV of that comes from how the measured ones are defined. Changes within a host were good to 28%, and those over 0.1 eV had the right sign in 96% of pairs. Ten phonon energies were 37% too low, largely as they leave out the ions beyond the cell.", "light": "Missed. All 16 energies were too low, by 0.45 eV on average (17%; DD-r²SCAN's missed by 12% and HISS's by 11%) and by up to 1.3 in ZnO, though changes over 0.2 eV within a host all had the right sign. Ten widths in GaN were within 11% on average, but their order was unreliable.", "cross_sections": "Missed badly. 30 of 44 got a value. The 16 that release under three times their relaxation energy were off by a median factor of 10, and by up to 10⁵. The other 14 were off by a median factor of about 6,000, and by up to 10¹⁰ or more, nearly all too low, as were all 7 at attractive centres.", "barriers": "Missed. The cross-sections' own had a value for only 11, which missed by 0.02 eV on average, or as much as their size. Of the 16 classical barriers on the curves, 8 were under 0.1 eV, and the rest were 0.12 to 2.3 eV. So a high barrier or a small cross-section here doesn't show that the real capture is slow."}, "known_error": "A random sample, of 69 levels of 25 defects, was repeated in HSE06 in a cell about twice as large, at one k-point. In gaps over 2 eV the levels moved by 0.3% of the gap on average, the relaxation energies by 1.5% of their mean and the barriers by 5% of theirs. In narrower gaps those were 1.3%, 7% and 27%, the last mostly in a few cases. Cross-sections typically moved under twofold, but at worst by over 10⁵ (in Ge). By the later, fuller set of those repeats, about one in nine distances between the minima, and one in seven Huang–Rhys factors, moved by 10% or more. Searching 26 crossings in all coordinates changed their barriers by about 20% of their mean, and lowered 5 by over 0.1 eV. In a small cell, VASP's HSE06 repeated 172 sums of the two relaxation energies to 0.3% of their mean in the wider gaps, and to 0.5% in the narrower. In one more it ended in another electronic state, and was 55% higher. A barrier that rests on an extended curve is rough. Searching 61 defects again, with three times the random moves, found a lower state at 7 of their 183 stable charges (4%).", "definitions": "Q is the mass-weighted distance along the straight line from the higher charge's minimum (x = 0) to the lower's (x = 1). A charge's relaxation energy is its energy at the other's structure above its own minimum. Its phonon energy is from the cell's curvature along Q about that minimum, and its Huang–Rhys factor counts the phonons in its relaxation. A barrier on the curves is the least classical energy at which the two states meet, with the carrier at its band's edge. Tunnelling or a crossing off the line can make a real activation energy far lower, and a repulsive centre's field adds to it. Marcus's is (released − λ)²/4λ, for the mean relaxation energy λ, where the two are within twofold. A capture is inverted if it releases more than the final charge's relaxation energy. Light's energies are vertical ones, between the level and that band's edge. They're given where they lie in the gap and both charges keep the carrier on the defect, and don't show that it glows. A width is at half height, for a Gaussian. It takes one vibration along the line for all those in the cell, and so is narrower than they would give wherever soft and stiff ones both take part. A cross-section is for direct capture by many phonons alone, into one final structure, and is the coefficient over √(3kT/m), with the density-of-states mass. It leaves out capture through excited or hydrogen-like states, other vibrations, Auger capture and light, so a real one can be far larger. The carrier is taken to be in its band, though many oxides trap holes by themselves. A host's atom between the sites, with an empty site beside it, has sometimes just swung aside by about 1 Å, with its bonds whole. A small v is a vacancy.", "band_gap_eV": {"HSE06": 5.29, "DD-r²SCAN": 5.59, "HISS": 6.02, "r²SCAN": 4.36}, "level_above_valence_band_eV": {"HSE06": 0.86, "DD-r²SCAN": 0.8, "HISS": 0.83, "r²SCAN": 0.47}, "distance_between_the_minima_u½Å": {"HSE06": 0.36, "DD-r²SCAN": 0.33, "HISS": 0.33, "r²SCAN": 0.34}, "longest_move_of_an_atom_Å": {"HSE06": 0.05, "DD-r²SCAN": 0.04, "HISS": 0.04, "r²SCAN": 0.04}, "states": [{"charge": 1, "net_spin_μB": 0, "structure_in_HSE06": "One B lies on a 4-fold site of C, with 3 C at 1.54 Å. A 4-fold site of C is empty, 1.67 Å from the B.", "relaxation_energy_eV": {"HSE06": 0.11, "DD-r²SCAN": 0.11, "HISS": 0.11, "r²SCAN": 0.1}, "phonon_energy_meV": {"HSE06": 87, "DD-r²SCAN": 91, "HISS": 93, "r²SCAN": 86}, "Huang_Rhys_factor": {"HSE06": 1.3, "DD-r²SCAN": 1.2, "HISS": 1.2, "r²SCAN": 1.2}}, {"charge": 0, "net_spin_μB": 1, "structure_in_HSE06": "One B lies on a 4-fold site of C, with 3 C at 1.55 Å. A 4-fold site of C is empty, 1.65 Å from the B.", "relaxation_energy_eV": {"HSE06": 0.11, "DD-r²SCAN": 0.11, "HISS": 0.11, "r²SCAN": 0.1}, "phonon_energy_meV": {"HSE06": 87, "DD-r²SCAN": 93, "HISS": 96, "r²SCAN": 87}, "Huang_Rhys_factor": {"HSE06": 1.3, "DD-r²SCAN": 1.2, "HISS": 1.2, "r²SCAN": 1.2}}], "electron_capture": {"reaction": "B_C–v_C(+1) + e⁻ → B_C–v_C(0)", "centre": "attractive", "energy_released_eV": {"HSE06": 4.43, "DD-r²SCAN": 4.79, "HISS": 5.19, "r²SCAN": 3.89}, "barrier_on_the_curves_eV": {"HSE06": "over 2.5", "DD-r²SCAN": "over 2.5", "HISS": "over 2.5", "r²SCAN": "over 2.5"}, "Marcus's_barrier_eV": {"HSE06": "over 2.5", "DD-r²SCAN": "over 2.5", "HISS": "over 2.5", "r²SCAN": "over 2.5"}, "emitted_light_eV": {"HSE06": 4.32, "DD-r²SCAN": 4.68, "HISS": 5.08, "r²SCAN": 3.78}, "its_width_at_0_K_eV": {"HSE06": 0.23, "DD-r²SCAN": 0.24, "HISS": 0.25, "r²SCAN": 0.22}, "absorbed_light_that_frees_the_carrier_eV": {"HSE06": 4.55, "DD-r²SCAN": 4.9, "HISS": 5.3, "r²SCAN": 3.99}, "doubts_on_the_cross_section": "In HSE06 the capture releases over three times its relaxation energy, where one vibration gives far too little, and other routes usually take over. An attractive centre often captures much faster through its hydrogen-like states.", "direct_multiphonon_cross_section_at_300_K_cm²": {"HSE06": "under 1e-24", "DD-r²SCAN": "under 1e-24", "HISS": "under 1e-24", "r²SCAN": "under 1e-24"}, "in_HSE06": {"coupling_eV_per_u½Å": 0.021, "coupling_taken_at": "B_C–v_C(0)", "Sommerfeld_factor_at_300_K": 17.0}}, "hole_capture": {"reaction": "B_C–v_C(0) + h⁺ → B_C–v_C(+1)", "centre": "neutral", "energy_released_eV": {"HSE06": 0.86, "DD-r²SCAN": 0.8, "HISS": 0.83, "r²SCAN": 0.47}, "Marcus's_barrier_eV": {"HSE06": 1.21, "DD-r²SCAN": 1.06, "HISS": 1.13, "r²SCAN": 0.33}, "emitted_light_eV": {"HSE06": 0.75, "DD-r²SCAN": 0.69, "HISS": 0.71, "r²SCAN": 0.37}, "its_width_at_0_K_eV": {"HSE06": 0.24, "DD-r²SCAN": 0.24, "HISS": 0.24, "r²SCAN": 0.22}, "absorbed_light_that_frees_the_carrier_eV": {"HSE06": 0.97, "DD-r²SCAN": 0.91, "HISS": 0.94, "r²SCAN": 0.58}, "doubts_on_the_cross_section": "In HSE06 the capture releases over three times its relaxation energy, where one vibration gives far too little, and other routes usually take over. The coupling is that of one of several orbitals of nearly the same energy, so the carrier's own may differ.", "direct_multiphonon_cross_section_at_300_K_cm²": {"HSE06": 1.4e-19, "DD-r²SCAN": 5.5e-19, "HISS": 3.4e-19, "r²SCAN": 7.8e-17}, "its_range_among_the_hybrids_in_decades": 0.6, "in_HSE06": {"coupling_eV_per_u½Å": 0.051, "coupling_taken_at": "B_C–v_C(+1)", "Sommerfeld_factor_at_300_K": 1.0, "coefficient_at_300_K_cm³_per_s": 2.1e-12, "cross_section_cm²": {"150 K": 1.6e-19, "450 K": 1.9e-19}, "its_activation_energy_near_300_K_eV": 0.01}}, "agreement_between_methods": {"the_level_lies": {"in the gap's lower half": "HSE06, DD-r²SCAN, HISS and r²SCAN"}, "the_lower_barrier_on_the_curves_is": {"the hole's": "HSE06, DD-r²SCAN, HISS and r²SCAN"}, "the_electron's_capture_is": {"inverted": "HSE06, DD-r²SCAN, HISS and r²SCAN"}, "the_hole's_capture_is": {"inverted": "HSE06, DD-r²SCAN, HISS and r²SCAN"}, "range_of_λ_among_the_hybrids_as_percent_of_its_mean": 3}, "atoms_in_HSE06": {"orbital_that_takes_the_carrier": "By Löwdin's projections at x = 0.5 and one k-point, which can make like atoms differ, it has 35% on C5 (mostly p) and 32% on C4 (mostly p), and 7% on the half of the atoms that is furthest from the defect.", "bonds_and_near_distances_that_change_most_Å_from_+1_to_0": ["C6–B1 2.729 → 2.670", "C5–C6 2.728 → 2.676", "C4–C6 2.727 → 2.676", "C11–C15 1.574 → 1.546", "C10–C13 1.574 → 1.546", "C7–C18 1.573 → 1.557", "C8–C17 1.573 → 1.557", "C9–C14 1.574 → 1.558", "C12–C16 1.574 → 1.558"], "shortest_distances_between_a_vacancy's_neighbours_Å": ["C–B 2.73 → 2.67 (2.52 in the perfect crystal)", "C–C 2.73 → 2.68 (2.52 in the perfect crystal)", "C–C 2.73 → 2.68 (2.52 in the perfect crystal)", "C–B 2.73 → 2.70 (2.52 in the perfect crystal)", "C–B 2.73 → 2.70 (2.52 in the perfect crystal)", "C–C 2.73 → 2.75 (2.52 in the perfect crystal)"], "columns": "atom | place at x = 0, in Å from the defect's middle | move to x = 1, in Å | moments at x = 0 and 1, in μB", "nearest_atoms": ["B1 | 0.48 0.48 0.48 | -0.01 -0.01 -0.01 | 0.00 0.00", "C1 | 1.31 1.31 -0.53 | -0.01 -0.01 0.00 | 0.00 0.01", "C2 | -0.53 1.31 1.31 | 0.00 0.00 0.00 | 0.00 0.00", "C3 | 1.31 -0.53 1.31 | 0.00 0.00 0.00 | 0.00 0.00", "C4 | 0.48 -1.45 -1.45 | 0.01 -0.01 0.03 | 0.00 0.42", "C5 | -1.45 0.48 -1.45 | -0.01 0.01 0.03 | 0.00 0.42", "C6 | -1.45 -1.45 0.48 | 0.03 0.03 -0.03 | 0.00 -0.20", "C7 | -0.48 -2.25 -2.25 | 0.01 -0.01 0.00 | 0.00 0.03", "C8 | -2.25 -0.48 -2.25 | -0.01 0.01 0.00 | 0.00 0.03", "C9 | 1.29 -0.47 -2.25 | 0.01 -0.01 0.00 | 0.00 0.03", "C10 | -2.25 1.29 -0.47 | -0.02 0.02 -0.01 | 0.00 0.03", "C11 | 1.29 -2.25 -0.47 | 0.02 -0.02 -0.01 | 0.00 0.03", "C12 | -0.47 1.29 -2.25 | -0.01 0.01 0.00 | 0.00 0.03", "C13 | -3.16 2.19 -1.38 | -0.01 0.01 0.01 | 0.00 0.03", "C14 | 2.19 -1.38 -3.16 | 0.00 0.01 0.00 | 0.00 0.03", "C15 | 2.19 -3.16 -1.38 | 0.01 -0.01 0.01 | 0.00 0.03", "C16 | -1.38 2.19 -3.16 | 0.01 0.00 0.00 | 0.00 0.03", "C17 | -3.16 0.42 -3.16 | 0.00 -0.01 0.00 | 0.00 0.03", "C18 | 0.42 -3.16 -3.16 | -0.01 0.00 0.00 | 0.00 0.03"]}, "curves_in_HSE06": {"columns": "x | Q in u½Å | the cell's energy in eV above its own minimum, of B_C–v_C(+1) | of B_C–v_C(0). Brackets mark a point that the curve leaves out, as one charge's electrons are changing their state there or before it, and a dash one that wasn't obtained.", "points": ["-4.85 | -1.73 | 2.595 | 3.718", "-3.54 | -1.26 | 1.396 | 2.271", "-2.30 | -0.82 | 0.597 | 1.219", "-1.11 | -0.39 | 0.139 | 0.501", "0.00 | 0.00 | 0.000 | 0.114", "0.25 | 0.09 | 0.007 | 0.064", "0.50 | 0.18 | 0.029 | 0.029", "0.75 | 0.27 | 0.064 | 0.007", "1.00 | 0.36 | 0.115 | 0.000", "2.10 | 0.75 | 0.509 | 0.142", "3.26 | 1.16 | 1.231 | 0.604", "4.42 | 1.57 | 2.279 | 1.405", "5.64 | 2.01 | 3.709 | 2.605"]}, "host_crystal": {"primitive_cell_Å": ["0.0000 1.7799 -1.7799", "-1.7799 -1.7799 0.0000", "0.0000 1.7799 1.7799"], "supercell_matrix": [[-3, 0, 3], [-3, 0, -3], [-3, -6, -3]], "nearest_image_Å": 10.7, "means_over_directions_in_r²SCAN": {"optical_permittivity": 5.78, "static_permittivity": 5.78}, "masses_of_one_band_and_valley_in_HSE06": {"electron": {"density_of_states": 0.48, "harmonic_mean": 0.37}, "hole": {"density_of_states": 0.61, "harmonic_mean": 0.33}}}, "run_times": ["HSE06 relaxation and search for lower electronic states in our DFT code, 3 runs (215 atoms): 21 to 23 s each on one H100.", "HSE06 in our DFT code: both charges' relaxations, the points of both curves, and the searches for lower electronic states (215 atoms): 197 s on one H100.", "HSE06 relaxation of the perfect supercell, and band edges in the primitive cell, in our DFT code (216 atoms): 9 s on one H200.", "HSE06 electron–phonon couplings with the band edges in our DFT code (215 atoms): 106 s on one H100.", "DD-r²SCAN in our DFT code: both charges' relaxations, the points of both curves, and the searches for lower electronic states (215 atoms): 176 s on one H100.", "DD-r²SCAN relaxation of the perfect supercell, and band edges in the primitive cell, in our DFT code (216 atoms): 15 s on one H200.", "HISS in our DFT code: both charges' relaxations, the points of both curves, and the searches for lower electronic states (215 atoms): 189 s on one H100.", "HISS relaxation of the perfect supercell, and band edges in the primitive cell, in our DFT code (216 atoms): 27 s on one H200.", "r²SCAN in our DFT code: both charges' relaxations, the points of both curves, and the searches for lower electronic states (215 atoms): 1,069 s on 32 vCPUs (AMD EPYC 9755).", "r²SCAN relaxation of the perfect supercell, and band edges in the primitive cell, in our DFT code (216 atoms): 27 s on 32 vCPUs (Intel Xeon)."]}